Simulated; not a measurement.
{"formula": "Cd3SeS2", "space_group": "Fdd2", "property": "point defect", "of": {"defect": "interstitial H"}, "method": {"name": "r²SCAN+rVV10 supercell at one k-point, searched from several starting structures in PBEsol, corrected for its size, and set against HSE06's band edges", "program": "VASP 6.6.1, with our DFT code for the band edges and the permittivity, and pydefect 0.10.1 for the correction", "known_error": "Hydrogen's levels were 0.07 eV from measured ones on average in eight semiconductors; formation energies were 0.5 eV off for Schottky and Frenkel pairs, nearly all in halides, and a like calculation of neutral oxygen vacancies was 0.8 eV off."}, "notes": ["Charges from +1 to −1 were calculated, in a supercell of 72 atoms whose images lie 11.9 Å apart. There, at one mean-value k-point, away from Γ, VASP relaxed twelve defect structures with PBEsol, and then, with r²SCAN+rVV10, the best at each charge that the defect held. A relaxation stops, often at its first step in the second functional, once it is predicted to gain under 4 meV more in the first or 8 meV in the second, and that gain is counted. One that runs out of steps may have up to 50 meV left. The size correction (after Kumagai and Oba) uses a static permittivity of 9.3.", "H₂ is taken as no richer than at 1000 K and 1 bar, and all else is at 0 K. Steam and hydrogen's other gaseous compounds are counted only as solids at 0 K, so in a crystal that hydrogen reduces easily the true formation energy is higher.", "Only its likeliest places were calculated, so a lower one may have been missed. Only the nearest neighbours are listed, so longer bonds may be left out.", "The remaining notes are on the crystal's structure and ground state.", "The gap in r²SCAN+rVV10 is typically 20 to 30% too narrow, by our tests."], "caution": "Some of these results are doubtful; see the notes after them.", "structure": {"cell": {"a": 8.391, "b": 25.18, "c": 11.857}, "sites": [["Cd", "16b", 0.0003, 0.2462, 0], ["Cd", "16b", 0.007, 0.0815, 0.5045], ["Cd", "16b", 0.0073, 0.4174, 0.5066], ["Se", "16b", 0.0007, 0.3317, 0.1283], ["S", "8a", 0, 0, 0.1292], ["S", "8a", 0, 0, 0.6293], ["S", "16b", 0.0004, 0.1656, 0.1284]], "relaxed_in": "r²SCAN+rVV10", "starting_structure": "a calculated one from the Alexandria database"}, "values": {"host_band_gap_eV": 1.89, "stable_charges": [1, -1], "further_charges_may_be_stable": true, "transition_levels": [{"charges": "+1/-1", "above_valence_band_eV": 1.77, "below_conduction_band_eV": 0.12}], "formation_energy_with_fermi_level_at_valence_band_top_eV": {"+1": 0.3, "-1": 3.84}, "formation_energy_with_fermi_level_in_mid_gap_eV": 1.25, "growth_for_these_energies": {"favours_the_defect": "most", "chemical_potentials_from_elements_at_0_K_eV": {"H": -0.71}, "in_equilibrium_with": ["H₂ gas at 1000 K and 1 bar"]}}, "ground_state": {"method": "r²SCAN+rVV10", "program": "our DFT code", "energy_above_hull_meV_per_atom": 5, "magnetic_order": "none"}, "notes_on_the_results": {"notes": ["Aligned by the mean electrostatic potential, HSE06's valence-band top lies 0.33 eV below r²SCAN+rVV10's, and its conduction-band bottom 0.26 eV above r²SCAN+rVV10's, whose gap is 1.31 eV with the supercell's settings. Unless it is said below, a deep level stays put while those edges move, so its depth changes by that edge's shift.", "The level (+1/−1) takes more than one electron at once, but there the charge 0 lies 0.10 eV higher by a hydrogen-like estimate, so near that a negative U isn't shown.", "At a charge of +1, it has 1 S at 1.35 Å, and one Cd atom has moved 0.8 Å away from it. At a charge of −1, it has 2 Cd at 1.98 to 2.03 Å."]}, "run_times": {"this_property": ["Our DFT code, r²SCAN single point (24 atoms, 25 k-points): 76 s on 4 vCPUs (AMD EPYC).", "Our DFT code, r²SCAN single point (24 atoms, 75 k-points): 25 s on 16 vCPUs (AMD EPYC).", "Our DFT code, r²SCAN single point with band energies (24 atoms, 25 k-points, bands at 33 k-points): 31 s on 16 vCPUs (AMD EPYC).", "Our DFT code, r²SCAN single point with band energies (24 atoms, 25 k-points, bands at 4 k-points): 43 s on 4 vCPUs (AMD EPYC).", "Our DFT code, HSE06 single point (24 atoms, 32 k-points): 5.1 min on 32 vCPUs (AMD EPYC).", "Our DFT code, r²SCAN single point with band energies (24 atoms, 32 k-points, bands at 4 k-points): 32 s on 4 vCPUs (AMD EPYC).", "Our DFT code, r²SCAN DFPT Γ-point phonons, permittivity and Born charges with their ground state (24 atoms, 48 k-points, 160-point k-mesh for the density and further k-points of its own for the field's response): 8.0 min on 16 vCPUs (AMD EPYC).", "pydefect, finite-size charge corrections, 12 runs: 2 to 3 s each on 4 vCPUs (AMD EPYC), summing to 32 s.", "Its runs, timed or not, include those on the perfect crystal, and any on an element, but not those behind its hull of competing phases."]}}